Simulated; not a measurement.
{"material": "K(110) on MoN(10−10) (δ-MoN structure)", "family": "metal films on ceramics with which they would react", "design": {"metal": "K(110)", "substrate": "MoN(10-10)"}, "interface": "K(110) on MoN(10−10) (δ-MoN structure)", "metal_structure": "bcc", "model": "A clean film on a clean face, at 0 K. It is strained to a common cell with at least six of its atoms to a layer, and never to a smaller one or a multiple of that, even where the two lattices match, so it usually meets the face at many different sites. The work of adhesion is the work to part them, or twice the metal's surface energy if that is less. The contact angle follows from it by the Young–Dupré equation.", "method": "r²SCAN+rVV10 with PAW at 450 eV, in the DFT code. The learned potential PET-MAD searched for the face's reconstruction and the film's placing, and DFT relaxed the lowest that it found, with the ceramic's lower half held and the film's outer layers rigid. There is no dipole correction. Each material's crystal and surface energy, and an insulator's band edges, were calculated once beforehand, and aren't among this design's timed runs.", "check_against_measurements": {"summary": "This method failed its check. On 45 pairs that would react, changes in the work of adhesion were 1.3 J/m² from those of liquid drops, mostly read at second hand, where 0.45 was allowed and predicting none gives 0.94. Under half of the large changes had the right sign. The drops' works were divided by 0.78, for temperature. A real drop lies on the products of its reaction, while this film lies on the unreacted crystal. The angle was not scored, and the height and any barrier are unchecked.", "properties": {}}, "known_limit": "The work to part is the strained film's, while the metal's surface energy is the unstrained one. The contact angle, the cap on the work of adhesion and any interface energy therefore mix the two, and may be biased where the strain changes the film's area by over 5%, as it does in this cell. The size of that bias wasn't calculated.", "caution": "Some of these results are doubtful; see the notes after them.", "work_of_adhesion_J_per_m2": 0.26, "work_to_part_J_per_m2": 1.01, "work_to_part_before_sides_relax_J_per_m2": 1.13, "work_to_part_by_PET_MAD_J_per_m2": 0.74, "given_back_as_sides_relax_J_per_m2": {"film": 0.05, "ceramic": 0.07}, "contact_angle_degrees": 0, "metal_surface_energy_J_per_m2": 0.13, "ceramic_surface_energy_mean_of_both_faces_J_per_m2": 2.47, "first_layer_above_highest_ceramic_atom_angstrom": 2.27, "first_layer_to_nearest_ceramic_atom": {"K–N": {"least_angstrom": 2.74, "mean_angstrom": 2.76, "film_atoms": 6, "film_atoms_near_the_least": 6, "near_means_within_angstrom": 0.35}, "K–Mo": {"least_angstrom": 3.21, "mean_angstrom": 3.32, "film_atoms": 6, "film_atoms_near_the_least": 6, "near_means_within_angstrom": 0.35}}, "in_the_top_angstrom_of_a_cell_of_the_bare_face": "3 N and 4 Mo", "area_angstrom2": 128.9, "film_principal_strains": [0.0619, 0.0178], "angle_as_laid_between_film_shortest_in_plane_bond_and_face_shortest_repeat_degrees": 53.6, "k_mesh": [5, 1, 1], "crystals": ["MoN is indexed in P63mc, with a = 5.723 Å, c = 5.630 Å, as DFT relaxed it. It started from the Crystallography Open Database's entry 1532798, which PET-MAD relaxed first."], "structure_relaxed_by_PET_MAD": {"cell_angstrom": [[0.0, 5.63, 0.0], [-22.894, 0.0, 0.0], [0.0, 0.0, 33.346]], "elements": ["N", "N", "N", "N", "N", "N", "N", "N", "Mo", "Mo", "Mo", "Mo", "Mo", "Mo", "Mo", "Mo", "Mo", "Mo", "Mo", "Mo", "Mo", "Mo", "Mo", "Mo", "N", "N", "N", "N", "N", "N", "N", "N", "N", "N", "N", "N", "N", "N", "N", "N", "Mo", "Mo", "Mo", "Mo", "Mo", "Mo", "Mo", "Mo", "Mo", "Mo", "Mo", "Mo", "Mo", "Mo", "Mo", "Mo", "N", "N", "N", "N", "N", "N", "N", "N", "N", "N", "N", "N", "N", "N", "N", "N", "Mo", "Mo", "Mo", "Mo", "Mo", "Mo", "Mo", "Mo", "Mo", "Mo", "Mo", "Mo", "Mo", "Mo", "Mo", "Mo", "N", "N", "N", "N", "N", "N", "N", "N", "N", "N", "N", "N", "N", "N", "N", "N", "Mo", "Mo", "Mo", "Mo", "Mo", "Mo", "Mo", "Mo", "Mo", "Mo", "Mo", "Mo", "Mo", "Mo", "Mo", "Mo", "N", "N", "N", "N", "N", "N", "N", "N", "K", "K", "K", "K", "K", "K", "K", "K", "K", "K", "K", "K", "K", "K", "K", "K", "K", "K", "K", "K", "K", "K", "K", "K"], "positions_angstrom": [[-4.288, 4.186, 5.59], [-10.011, 4.186, 5.59], [-15.734, 4.186, 5.59], [-21.458, 4.186, 5.59], [-1.424, 4.196, 5.5], [-7.148, 4.196, 5.5], [-12.871, 4.196, 5.5], [-18.594, 4.196, 5.5], [-2.812, 2.825, 6.243], [-8.536, 2.825, 6.243], [-14.259, 2.825, 6.243], [-19.982, 2.825, 6.243], [-0.028, 5.572, 6.238], [-5.752, 5.572, 6.238], [-11.475, 5.572, 6.238], [-17.199, 5.572, 6.238], [-0.038, 2.823, 6.262], [-5.762, 2.823, 6.262], [-11.485, 2.823, 6.262], [-17.209, 2.823, 6.262], [-2.816, 5.578, 6.24], [-8.539, 5.578, 6.24], [-14.262, 5.578, 6.24], [-19.986, 5.578, 6.24], [-1.422, 1.383, 5.604], [-7.145, 1.383, 5.604], [-12.868, 1.383, 5.604], [-18.592, 1.383, 5.604], [-4.288, 1.391, 6.772], [-10.011, 1.391, 6.772], [-15.735, 1.391, 6.772], [-21.458, 1.391, 6.772], [-0.004, 4.248, 7.83], [-5.728, 4.248, 7.83], [-11.451, 4.248, 7.83], [-17.174, 4.248, 7.83], [-2.849, 4.162, 7.829], [-8.572, 4.162, 7.829], [-14.296, 4.162, 7.829], [-20.019, 4.162, 7.829], [-4.236, 0.009, 8.526], [-9.959, 0.009, 8.526], [-15.682, 0.009, 8.526], [-21.406, 0.009, 8.526], [-1.493, 0.021, 8.553], [-7.216, 0.021, 8.553], [-12.94, 0.021, 8.553], [-18.663, 0.021, 8.553], [-4.334, 2.782, 8.55], [-10.057, 2.782, 8.55], [-15.781, 2.782, 8.55], [-21.504, 2.782, 8.55], [-1.375, 2.792, 8.59], [-7.099, 2.792, 8.59], [-12.822, 2.792, 8.59], [-18.546, 2.792, 8.59], [0.0, 1.276, 9.42], [-5.723, 1.276, 9.42], [-11.447, 1.276, 9.42], [-17.17, 1.276, 9.42], [-2.862, 1.454, 9.421], [-8.585, 1.454, 9.421], [-14.309, 1.454, 9.421], [-20.032, 1.454, 9.421], [-1.431, 4.188, 10.276], [-7.151, 4.182, 10.279], [-12.876, 4.178, 10.276], [-18.598, 4.185, 10.279], [-4.292, 4.255, 10.255], [-10.013, 4.264, 10.252], [-15.738, 4.26, 10.255], [-21.46, 4.251, 10.253], [-22.817, 2.82, 11.119], [-5.645, 2.828, 11.123], [-11.367, 2.821, 11.115], [-17.091, 2.815, 11.115], [-2.803, 5.602, 11.183], [-8.519, 5.604, 11.179], [-14.244, 5.605, 11.175], [-19.971, 5.603, 11.18], [-2.927, 2.839, 11.178], [-8.653, 2.84, 11.174], [-14.377, 2.84, 11.177], [-20.095, 2.84, 11.177], [-5.787, 5.569, 11.155], [-11.509, 5.562, 11.154], [-17.233, 5.556, 11.162], [-0.062, 5.558, 11.157], [-4.307, 1.359, 11.898], [-10.029, 1.345, 11.894], [-15.751, 1.35, 11.901], [-21.475, 1.362, 11.891], [-1.409, 1.431, 11.891], [-7.134, 1.452, 11.901], [-12.855, 1.459, 11.895], [-18.577, 1.441, 11.898], [-2.856, 4.225, 12.923], [-8.582, 4.226, 12.912], [-14.304, 4.227, 12.916], [-20.033, 4.225, 12.934], [0.006, 4.221, 14.223], [-5.728, 4.24, 14.215], [-11.449, 4.226, 14.233], [-17.167, 4.211, 14.212], [-1.368, 0.04, 13.496], [-7.095, 0.024, 13.459], [-12.796, 0.006, 13.433], [-18.531, 0.03, 13.488], [-4.35, 0.016, 13.466], [-10.072, 0.033, 13.511], [-15.805, 0.022, 13.504], [-21.547, -0.004, 13.449], [-1.344, 2.828, 13.422], [-7.09, 2.801, 13.49], [-12.82, 2.789, 13.499], [-18.543, 2.802, 13.459], [-4.361, 2.797, 13.48], [-10.095, 2.82, 13.42], [-15.792, 2.802, 13.443], [-21.526, 2.79, 13.465], [-2.856, 1.43, 14.198], [-8.589, 1.437, 14.202], [-14.302, 1.412, 14.206], [-20.028, 1.421, 14.19], [0.007, 1.415, 14.313], [-5.718, 1.399, 14.273], [-11.444, 1.413, 14.303], [-17.171, 1.425, 14.276], [-9.726, 2.534, 16.528], [-5.71, 5.689, 16.602], [-16.962, 2.799, 16.588], [-13.088, 5.975, 16.529], [-24.679, 2.445, 16.528], [-21.042, 6.468, 16.568], [-10.299, 5.59, 20.419], [-6.556, 2.801, 20.394], [-17.95, 5.744, 20.384], [-14.1, 2.957, 20.386], [-25.593, 5.565, 20.372], [-21.743, 3.079, 20.393], [-10.291, 2.856, 24.098], [-6.476, 5.67, 24.098], [-17.922, 2.856, 24.098], [-14.107, 5.67, 24.098], [-25.554, 2.856, 24.098], [-21.738, 5.67, 24.098], [-10.291, 5.67, 27.846], [-6.476, 2.856, 27.846], [-17.922, 5.67, 27.846], [-14.107, 2.856, 27.846], [-25.554, 5.67, 27.846], [-21.738, 2.856, 27.846]]}, "structure_relaxed_by_DFT": {"cell_angstrom": [[0.0, 5.63, 0.0], [-22.894, 0.0, 0.0], [0.0, 0.0, 33.346]], "elements": ["N", "N", "N", "N", "N", "N", "N", "N", "Mo", "Mo", "Mo", "Mo", "Mo", "Mo", "Mo", "Mo", "Mo", "Mo", "Mo", "Mo", "Mo", "Mo", "Mo", "Mo", "N", "N", "N", "N", "N", "N", "N", "N", "N", "N", "N", "N", "N", "N", "N", "N", "Mo", "Mo", "Mo", "Mo", "Mo", "Mo", "Mo", "Mo", "Mo", "Mo", "Mo", "Mo", "Mo", "Mo", "Mo", "Mo", "N", "N", "N", "N", "N", "N", "N", "N", "N", "N", "N", "N", "N", "N", "N", "N", "Mo", "Mo", "Mo", "Mo", "Mo", "Mo", "Mo", "Mo", "Mo", "Mo", "Mo", "Mo", "Mo", "Mo", "Mo", "Mo", "N", "N", "N", "N", "N", "N", "N", "N", "N", "N", "N", "N", "N", "N", "N", "N", "Mo", "Mo", "Mo", "Mo", "Mo", "Mo", "Mo", "Mo", "Mo", "Mo", "Mo", "Mo", "Mo", "Mo", "Mo", "Mo", "N", "N", "N", "N", "N", "N", "N", "N", "K", "K", "K", "K", "K", "K", "K", "K", "K", "K", "K", "K", "K", "K", "K", "K", "K", "K", "K", "K", "K", "K", "K", "K"], "positions_angstrom": [[-4.288, 4.186, 5.59], [-10.011, 4.186, 5.59], [-15.734, 4.186, 5.59], [-21.458, 4.186, 5.59], [-1.424, 4.196, 5.5], [-7.148, 4.196, 5.5], [-12.871, 4.196, 5.5], [-18.594, 4.196, 5.5], [-2.812, 2.825, 6.243], [-8.536, 2.825, 6.243], [-14.259, 2.825, 6.243], [-19.982, 2.825, 6.243], [-0.028, 5.572, 6.238], [-5.752, 5.572, 6.238], [-11.475, 5.572, 6.238], [-17.199, 5.572, 6.238], [-0.038, 2.823, 6.262], [-5.762, 2.823, 6.262], [-11.485, 2.823, 6.262], [-17.209, 2.823, 6.262], [-2.816, 5.578, 6.24], [-8.539, 5.578, 6.24], [-14.262, 5.578, 6.24], [-19.986, 5.578, 6.24], [-1.422, 1.383, 5.604], [-7.145, 1.383, 5.604], [-12.868, 1.383, 5.604], [-18.592, 1.383, 5.604], [-4.288, 1.391, 6.772], [-10.011, 1.391, 6.772], [-15.735, 1.391, 6.772], [-21.458, 1.391, 6.772], [-0.004, 4.248, 7.83], [-5.728, 4.248, 7.83], [-11.451, 4.248, 7.83], [-17.174, 4.248, 7.83], [-2.849, 4.162, 7.829], [-8.572, 4.162, 7.829], [-14.296, 4.162, 7.829], [-20.019, 4.162, 7.829], [-4.236, 0.009, 8.526], [-9.959, 0.009, 8.526], [-15.682, 0.009, 8.526], [-21.406, 0.009, 8.526], [-1.493, 0.021, 8.553], [-7.216, 0.021, 8.553], [-12.94, 0.021, 8.553], [-18.663, 0.021, 8.553], [-4.334, 2.782, 8.55], [-10.057, 2.782, 8.55], [-15.781, 2.782, 8.55], [-21.504, 2.782, 8.55], [-1.375, 2.792, 8.59], [-7.099, 2.792, 8.59], [-12.822, 2.792, 8.59], [-18.546, 2.792, 8.59], [0.0, 1.276, 9.42], [-5.723, 1.276, 9.42], [-11.447, 1.276, 9.42], [-17.17, 1.276, 9.42], [-2.862, 1.454, 9.421], [-8.585, 1.454, 9.421], [-14.309, 1.454, 9.421], [-20.032, 1.454, 9.421], [-1.431, 4.214, 10.261], [-7.152, 4.209, 10.266], [-12.876, 4.202, 10.264], [-18.599, 4.208, 10.266], [-4.291, 4.235, 10.234], [-10.011, 4.238, 10.233], [-15.737, 4.232, 10.236], [-21.459, 4.23, 10.234], [-22.846, 2.788, 11.062], [-5.678, 2.795, 11.073], [-11.404, 2.791, 11.064], [-17.124, 2.787, 11.067], [-2.837, 5.602, 11.152], [-8.562, 5.604, 11.15], [-14.284, 5.597, 11.149], [-20.008, 5.596, 11.152], [-2.894, 2.824, 11.13], [-8.614, 2.824, 11.131], [-14.339, 2.816, 11.135], [-20.063, 2.817, 11.133], [-5.754, 5.573, 11.125], [-11.475, 5.568, 11.121], [-17.202, 5.564, 11.132], [-0.034, 5.568, 11.121], [-4.301, 1.385, 11.856], [-10.027, 1.374, 11.853], [-15.748, 1.372, 11.856], [-21.475, 1.382, 11.856], [-1.416, 1.408, 11.848], [-7.143, 1.421, 11.85], [-12.862, 1.416, 11.851], [-18.59, 1.406, 11.85], [-2.86, 4.227, 12.854], [-8.591, 4.229, 12.847], [-14.306, 4.227, 12.849], [-20.036, 4.227, 12.857], [-0.006, 4.218, 14.103], [-5.731, 4.234, 14.109], [-11.447, 4.22, 14.113], [-17.17, 4.206, 14.107], [-1.392, 0.034, 13.451], [-7.12, 0.022, 13.422], [-12.817, -0.008, 13.399], [-18.553, 0.02, 13.444], [-4.328, 0.018, 13.427], [-10.054, 0.032, 13.457], [-15.784, 0.014, 13.442], [-21.523, -0.011, 13.403], [-1.377, 2.826, 13.372], [-7.119, 2.802, 13.42], [-12.845, 2.788, 13.434], [-18.571, 2.799, 13.4], [-4.341, 2.809, 13.433], [-10.077, 2.835, 13.382], [-15.773, 2.803, 13.417], [-21.502, 2.793, 13.44], [-2.855, 1.454, 14.125], [-8.589, 1.457, 14.131], [-14.304, 1.412, 14.132], [-20.032, 1.422, 14.13], [0.002, 1.408, 14.301], [-5.724, 1.398, 14.256], [-11.447, 1.408, 14.302], [-17.17, 1.414, 14.26], [-9.761, 2.304, 16.536], [-5.787, 5.633, 16.617], [-17.192, 2.853, 16.604], [-13.237, 6.234, 16.555], [-24.681, 2.239, 16.542], [-21.129, 6.412, 16.562], [-10.203, 5.545, 20.426], [-6.436, 2.811, 20.4], [-17.898, 5.725, 20.396], [-14.038, 2.966, 20.409], [-25.498, 5.581, 20.42], [-21.682, 3.013, 20.464], [-10.288, 2.864, 24.13], [-6.473, 5.678, 24.13], [-17.92, 2.864, 24.13], [-14.104, 5.678, 24.13], [-25.551, 2.864, 24.13], [-21.735, 5.678, 24.13], [-10.288, 5.678, 27.879], [-6.473, 2.864, 27.879], [-17.92, 5.678, 27.879], [-14.104, 2.864, 27.879], [-25.551, 5.678, 27.879], [-21.735, 2.864, 27.879]]}, "work_of_adhesion_is_capped": "The calculated work to part is larger than the metal's own work of cohesion, so the work of adhesion is the latter. The work to part is the interface's, and a margin of under about 0.1 J/m² doesn't settle which would break first.", "notes_on_the_results": {"warnings": ["The first layer's atoms have moved sideways against one another by 0.5 Å in rms, so that layer has turned or rearranged under the rest of the film, and the results are for that structure. In PET-MAD this placing takes 0.74 J/m² to part, against a median of 0.73 for all 16.", "By PET-MAD's energies of known phases, these two would react, by 0.09 eV an atom. This is their contact before any new phase has grown."]}, "run_times": ["search of a film's placings with PET-MAD (152 atoms): 111 s on 16 vCPUs (Intel Xeon).", "r²SCAN+rVV10 relaxation of a slab, 5 runs (24 to 152 atoms): 39 to 534 s each on 16 vCPUs (Intel Xeon)."]}